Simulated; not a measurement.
{"material": "amorphous B₂Sr₂O₅ on InAs", "family": "amorphous insulators on silicon, germanium and other cubic channels", "design": {"channel": "InAs", "host": "B", "guest": "Sr", "share": 0.5, "nitrogen": 0}, "what": "band alignment of amorphous B₂Sr₂O₅ and InAs(001), as the mean of 10 stacks", "method": "A stack is periodic, with two abrupt interfaces on InAs(001), and has no native oxide, interlayer, hydrogen or fixed charge. Both of the channel's faces end in In. The insulator has just enough extra anions to take the electrons of the faces' cut bonds. The insulator was melted and quenched between the faces by the learned potential PET-MAD, with every mass set to 25 u, under restraints that keep the channel whole, its back bonds free of anions, the anions apart and the film unpolarised. Then r²SCAN relaxed it for up to about eight steps at one k-point, with the channel's inner planes held, and lined up the two sides by the potentials at their atoms. The insulator's edges are medians over 6 cells of the glass alone, which PET-MAD quenched and r²SCAN relaxed. They are from PBE0 with 1/ε∞ of exact exchange, in one snapshot of PET-MAD's zero-point and 300 K vibrations. The channel's edges are HSE06's at r²SCAN's lattice, with the valence edge raised as spin–orbit coupling raises r²SCAN's. The code is our DFT code, but for the channel's lattice and spin–orbit shift and the glass's ε∞, which are VASP's. The optical permittivity is from r²SCAN in VASP.", "check_against_measurements": {"summary": "This method failed its check, against internal photoemission from one group on 12 channels and photoemission from seven groups on silicon. Between channels, a change in the insulator's conduction edge over the channel's valence edge was 0.68 eV off (root mean square), where 0.5 was allowed and predicting no change gives 0.70. A change of insulator was 0.69 eV off for electrons, against 0.64, and 0.87 for holes, against 0.92. Without silica, both were about twice as far off as predicting no change. Against internal photoemission, the conduction edges of insulators other than silica lay 0.5 eV too low on silicon, on average, and 0.5 eV too high on germanium. Barriers for holes were 0.7 eV too high on average, and Al₂O₃'s and HfO₂'s on silicon 0.9 to 2.3 eV too high. Nine of the alloy channels weren't compared, SiGe among them. The channel's gap, which the barrier for electrons subtracts, is unchecked, as are the density, the permittivity and the bonds.", "properties": {}}, "caveats": ["The potential feels no long-range field, and it sets where the ions near the interface end up, and so the interface's dipole. Melting eight pairs again in r²SCAN moved their mean barriers by up to 0.7 eV, and the standard errors leave that out.", "A stack has a gap if r²SCAN gives it over 0.3 eV at its one k-point. The others are averaged in, and the mean is unsound if they are the majority.", "By our own rule, a cell is partly crystallised if its cations' strongest Bragg peak is over half a perfect crystal's. Glassy ones have 0.15 to 0.4 of it, and some lie between.", "The hybrid's gaps of these glasses can miss those of real films by about 2 eV either way. Silica's is 9.9 eV against a measured 8.9 (Afanas'ev and Stesmans, 2000)."], "percent_of_stacks_with_a_gap": 100.0, "channel_gap_ev": 0.236, "values": {"electron_barrier_ev": 3.732, "hole_barrier_ev": 2.763, "insulator_gap_ev": 6.731, "density_g_cm3": 3.361, "optical_permittivity": 2.553}, "standard_errors_of_sampling": {"electron_barrier_ev": 0.145, "hole_barrier_ev": 0.151, "insulator_gap_ev": 0.063, "density_g_cm3": 0.054, "optical_permittivity": 0.02}, "standard_deviation_between_stacks_ev": 0.348, "with_the_glass_edges_from": {"r2scan": {"electron_barrier_ev": 2.962, "hole_barrier_ev": 0.851}, "hse06": {"electron_barrier_ev": 3.187, "hole_barrier_ev": 1.642}, "dielectric_dependent_pbe0_at_rest": {"electron_barrier_ev": 3.926, "hole_barrier_ev": 2.97}}, "partly_crystallised_but_counted_with_the_rest": {"stacks": "0 of 10", "cells_of_the_glass": "0 of 6"}, "definitions": "The barrier for holes is the channel's valence edge less the insulator's, and that for electrons is the insulator's conduction edge less the channel's. By our own rule, the glass's valence edge passes over one filled level for every 20 anions, which in oxides usually puts it 0.2 to 0.7 eV under the highest, and with nitrogen can put it further. Its conduction edge passes over up to as many empty levels that are spread over fewer than ten atoms.", "run_times": ["r²SCAN and HSE06 on the channel's crystal in our DFT code (8 atoms): 52 s on 16 vCPUs (AMD EPYC).", "melt, quench and vibrations of the glass with PET-MAD, 6 runs (117 atoms): 2,378 to 2,568 s each on 4 vCPUs (AMD EPYC).", "r²SCAN relaxation of the glass in our DFT code, 6 runs (117 atoms): 240 to 799 s each on 16 vCPUs (AMD EPYC, Intel Xeon).", "levels of the glass in our DFT code, once with HSE06 and twice with dielectric-dependent PBE0, 6 runs (117 atoms): 255 to 711 s each on 16 vCPUs (AMD EPYC, Intel Xeon).", "melt and quench of the insulator on the channel with PET-MAD, 10 runs (271 atoms): 729 to 1,954 s each on 16 vCPUs (AMD EPYC, Intel Xeon).", "r²SCAN relaxation of the stack in our DFT code, 10 runs (271 atoms): 313 to 844 s each on 16 vCPUs (AMD EPYC, Intel Xeon)."]}